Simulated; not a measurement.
{"formula": "Mg2C3", "space_group": "Pnnm", "property": "point defect", "of": {"defect": "interstitial H"}, "method": {"name": "HSE06 supercell at one k-point, with the atoms held where r²SCAN left them after a search in PBEsol, and corrected for its size", "program": "VASP 6.6.1, with our DFT code for the band gap and the permittivities, and pydefect 0.10.1 for the correction", "known_error": "This sort of defect wasn't checked systematically, but donors' levels deeper than 0.1 eV were 0.3 eV from measured ones on average, and anion vacancies' 0.5 eV."}, "notes": ["Charges from +1 to −1 were calculated, in a supercell of 80 atoms whose images lie 10.5 Å apart. There, at one mean-value k-point, away from Γ, VASP relaxed twelve defect structures with PBEsol, and then, with r²SCAN, the best at each charge that the defect held. A relaxation stops, often at its first step in the second functional, once it is predicted to gain under 4 meV more in the first or 8 meV in the second, and that gain is counted. One that runs out of steps may have up to 50 meV left. The size correction (after Kumagai and Oba) uses a static permittivity of 6.7 to 14.2 by axis.", "Only its likeliest places were calculated, so a lower one may have been missed. Only the nearest neighbours are listed, so longer bonds may be left out.", "The remaining notes are on the crystal's structure and ground state.", "The gap in r²SCAN is typically 20 to 30% too narrow, by our tests."], "caution": "Some of these results are doubtful; see the notes after them.", "values": {"host_band_gap_eV": 2.42, "stable_charges": null, "transition_levels": [{"charges": "+1/-1", "above_valence_band_eV": null, "below_conduction_band_eV": null}]}, "structure": {"cell": {"a": 5.264, "b": 6.401, "c": 3.718}, "sites": [["Mg", "4g", 0.3917, 0.2089, 0], ["C", "2a", 0, 0, 0], ["C", "4g", 0.207, 0.8827, 0]], "relaxed_in": "r²SCAN", "starting_structure": "a calculated one from the Materials Project"}, "ground_state": {"method": "r²SCAN", "program": "our DFT code", "energy_above_hull_meV_per_atom": 59, "magnetic_order": "none"}, "notes_on_the_results": {"notes": ["VASP then ran HSE06 on three of the defect's structures and on the perfect cell, with the atoms held. Those are the states that were stable in r²SCAN or might become so, and the hybrid hasn't tested any other charge. The valence-band top is the perfect cell's highest level, moved by r²SCAN's step from its k-point to the true top, and the gap of 2.4 eV is HSE06's by our DFT code.", "As the Fermi level rises through the gap, the defect's charge seems to go from +1 to −1. (+1/−1) isn't settled: at a charge of 0, the study in r²SCAN, with self-interaction taken out, traps its electron, and the hybrid binds it less than that study does, and by under 0.6 eV if at all, on a structure from that study. Whatever that state's energy, the charges +1 and −1 cross 1.58 eV above the valence-band top and 0.84 eV below the conduction-band bottom, so the donor level is at least that deep. The charge of −1 may not be stable at all, since the state at a charge of 0 may lie lower.", "Counting from the valence-band top, the study from r²SCAN's energies, in the same gap, has (+1/0) at 1.44 eV; (0/−1) unsettled at 1.66 eV. That study's energy at a charge of 0 isn't plain r²SCAN's, whose self-interaction tends to spread a carrier. The trapped electron's energy is taken from its orbital, as calculated in the same structure without that carrier.", "At a charge of +1, it has 1 C at 1.13 Å. At a charge of −1, it has 5 Mg at 2.19 to 2.63 Å and 4 C at 2.59 to 2.67 Å.", "With self-interaction taken out, the study in r²SCAN traps an electron 0.99 eV from the conduction-band bottom, at a charge of 0. Methods can differ by half an eV or more on such a carrier, even on one structure.", "These further numbers aren't settled. A state at a charge of 0 isn't counted, since a carrier is bound less than in r²SCAN with its self-interaction taken out. If it is counted, then by HSE06's own states, at +1, 0 and −1, the metastable (+1/0) lies 0.42 eV below the conduction-band bottom.", "HSE06 often makes so wide a gap too narrow, by a few tenths of an eV or, in the widest, by over 2 eV, so levels may lie further from one edge or both than is given, and one just inside the true gap may be missed."]}, "run_times": {"this_property": ["Our DFT code, r²SCAN single point (10 atoms, 72 k-points): 3 s on 4 vCPUs (AMD EPYC 9R45).", "Our DFT code, HSE06 single point with band energies (10 atoms, 90 k-points, bands at 3 k-points): 19 s on 16 vCPUs (AMD EPYC).", "Our DFT code, r²SCAN single point with band energies (10 atoms, 192 k-points, bands at 4 k-points): 8 s on 4 vCPUs (Intel Xeon Platinum 8259CL).", "Our DFT code, r²SCAN DFPT Γ-point phonons, permittivity and Born charges with their ground state (10 atoms, 120 k-points, further k-points of its own for the field's response): 36 s on 4 vCPUs (AMD EPYC).", "pydefect, finite-size charge corrections, 21 runs: 2 to 5 s each on 4 vCPUs (AMD EPYC), summing to 55 s.", "Its runs, timed or not, include those on the perfect crystal, and the semilocal search for the defect's structures."]}}